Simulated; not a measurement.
{"formula": "NaLiHSiB3O8", "space_group": "P2_1/c", "property": "relaxed structure and ground state", "method": {"name": "AM05", "program": "VASP 6.6.1", "in_general": "The crystal is relaxed with density functional theory in VASP, a plane-wave PAW code, using AM05, a GGA functional, with spin. DFT starts from a learned potential's guess (PET-MAD or PET-OMat) where that lies near the starting structure, and from the starting structure too where the guess goes far. A few collinear magnetic orders are tried wherever a moment survives, and the relaxation keeps the starting symmetry unless such an order lowers it. All this is at 0 K, for perfectly ordered crystals, without zero-point energy, spin–orbit coupling, a Hubbard U or long-range dispersion forces. VASP gives the energies, forces and stresses, and our own optimiser moves the atoms and the cell, with the stress corrected for the finite cutoff."}, "values": {"volume_Å3_per_atom": 10.14, "density_g_per_cm3": 2.4, "band_gap_eV": 5.4, "least_direct_gap_eV": 5.4, "magnetic_order": "none"}, "structure": {"cell": {"a": 6.811, "b": 13.953, "c": 7.772, "beta": 124.57}, "sites": [["Na", "4e", 0.0207, 0.0087, 0.242], ["Li", "4e", 0.4581, 0.2, 0.121], ["H", "4e", 0.2977, 0.6132, 0.0581], ["Si", "4e", 0.0481, 0.7464, 0.7149], ["B", "4e", 0.229, 0.1534, 0.677], ["B", "4e", 0.3233, 0.6508, 0.5888], ["B", "4e", 0.4576, 0.0067, 0.7149], ["O", "4e", 0.0253, 0.1541, 0.6999], ["O", "4e", 0.1312, 0.6596, 0.3661], ["O", "4e", 0.1816, 0.2234, 0.5148], ["O", "4e", 0.244, 0.0542, 0.613], ["O", "4e", 0.2774, 0.7133, 0.7154], ["O", "4e", 0.3245, 0.5473, 0.6453], ["O", "4e", 0.4491, 0.1761, 0.8737], ["O", "4e", 0.4568, 0.5904, 0.1728]], "relaxed_in": "AM05", "starting_structure": "a measured one from the Crystallography Open Database", "before_relaxation": {"space_group": "P2_1/c", "cell": {"a": 6.762, "b": 13.802, "c": 7.688, "beta": 124.09}, "sites": [["Na", "4e", 0.0267, 0.0094, 0.2456], ["Li", "4e", 0.462, 0.1995, 0.1383], ["H", "4e", 0.301, 0.6007, 0.064], ["Si", "4e", 0.0378, 0.7461, 0.7048], ["B", "4e", 0.2096, 0.1602, 0.6623], ["B", "4e", 0.308, 0.6507, 0.584], ["B", "4e", 0.471, 0.0022, 0.714], ["O", "4e", 0.0267, 0.1517, 0.7127], ["O", "4e", 0.115, 0.6584, 0.3491], ["O", "4e", 0.1843, 0.2241, 0.5105], ["O", "4e", 0.2543, 0.0506, 0.6239], ["O", "4e", 0.2673, 0.7182, 0.7102], ["O", "4e", 0.3154, 0.544, 0.648], ["O", "4e", 0.4511, 0.1725, 0.8802], ["O", "4e", 0.4701, 0.5949, 0.1638]]}}, "measured": ["Measured at 298 K: a = 6.762 Å, b = 13.802 Å, c = 7.688 Å and β = 124.09° (Whitfield et al., Acta Crystallographica B, 2007; COD 2102838). The relaxed volume is 2.4% larger. In the measured cell, the relaxed fractional coordinates put every atom within 0.18 Å of its measured place. One B atom's 4 nearest O in the measured crystal lie at a mean of 1.52 Å, and in the relaxed one the same atoms lie at a mean of 1.47 Å. Either the calculation or the measurement may be at fault, since published coordinates are often much less sure than the cell."], "notes_on_the_results": {"notes": ["Relaxed NaLiHSiB₃O₈: space group P2_1/c, 60 atoms in the primitive cell, 10.14 Å³ per atom, 2.40 g/cm³", "Neighbours: Na has 6 O at 2.28 to 2.76 Å [1 more O at 3.27 Å]. Li has 4 O at 1.90 to 2.05 Å [LiO₄, with angles of 102, 105, 119 and 122°; 1 more O at 2.64 Å]. H has 1 O at 0.99 Å, and faces 1 O at 2.04 Å (O–H···O 174°). Si has 4 O (3 at 1.63 and 1 at 1.65 Å) [SiO₄ tetrahedron, angles 107 to 114°]. B1 and B2 have 4 O at 1.44 to 1.51 Å. B3 has 3 O (2 at 1.37 and 1 at 1.39 Å). O1 and O2 have 1 B at 1.47 to 1.50 Å, 1 Si at 1.63 to 1.65 Å (B–O–Si 124 to 129°) and 1 Na at 2.28 to 2.37 Å. O3 and O5 have 1 B at 1.48 Å, 1 Si at 1.63 Å (B–O–Si 136 to 137°) and 1 Li at 1.90 to 1.93 Å. O4 has 2 B at 1.37 and 1.49 Å (120° apart) and 2 Na at 2.46 and 2.76 Å. O6 has 2 B at 1.37 and 1.51 Å (117° apart) and 2 Na at 2.62 and 2.69 Å. O7 has 2 B at 1.44 and 1.45 Å (121° apart) and 1 Li at 1.92 Å. O8 has 1 H at 0.99 Å, 1 B at 1.39 Å and 1 Li at 2.05 Å. The shortest Li–Si distance is 2.94 Å, Na–B 3.03 Å, Na–Si 3.49 Å, Na–Na 3.62 Å and Si–Si 3.89 Å.", "DFT ends in this structure both from the starting structure and from a learned potential's guess.", "Elemental O couldn't be calculated in AM05, so there is no formation energy.", "Magnetism: no moments survive from a start with parallel spins.", "Band gap (AM05): 5.40 eV, direct, at Γ."]}, "run_times": {"this_calculation": ["The learned potential PET-MAD, first guess at the structure, which DFT may not use (60 atoms): 22 s on 4 vCPUs (AMD EPYC).", "VASP, AM05 single point, 3 runs (60 atoms): from 2.6 min (8 k-points, spin-polarised, light settings) to 6.2 min (40 k-points) on 32 vCPUs, summing to 13 min.", "The learned potential PET-OMat, finite-difference Hessian to precondition DFT's relaxation, 2 runs (60 atoms): 24 to 26 s each on 4 vCPUs (AMD EPYC).", "VASP, AM05 relaxation, 2 runs (60 atoms): 10 min (8 k-points, 5 steps) and 42 min (6 k-points, 13 steps) on 32 vCPUs (AMD EPYC).", "VASP, AM05 single point with band energies (60 atoms, 18 k-points, bands at 79 k-points): 16 min on 32 vCPUs (AMD EPYC).", "Together these used 43 vCPU-hours."]}}